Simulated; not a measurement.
{"formula": "Cs3KZn2Br8", "space_group": "P-3m1", "property": "electric field gradients and quadrupole couplings", "method": {"name": "r²SCAN+rVV10", "program": "dft", "known_error": "In our tests on 74 crystals, 83 quadrupole couplings of various elements lay typically 10% from the measured ones, and within 25% four times in five, though small ones can be far off."}, "notes": ["The gradients are for atoms at rest. Vzz is the tensor's principal value of largest size. A coupling is the size of eQVzz/h, for the isotope's tabulated quadrupole moment Q (Stone, IAEA, INDC(NDS)-0833, 2021). A site's number counts its element's sites in the structure's order.", "The remaining notes are on the crystal's structure and ground state.", "The gap of a halide in r²SCAN+rVV10 is typically 25 to 35% too narrow, by our tests."], "values": {"sites": {"Cs1": {"Vzz_1e21_V_per_m2": -4.23, "asymmetry": 0.0, "isotope": "133Cs", "quadrupole_coupling_size_MHz": 0.351, "highest_NQR_line_MHz": 0.075}, "Cs2": {"Vzz_1e21_V_per_m2": -3.35, "asymmetry": 0.0, "isotope": "133Cs", "quadrupole_coupling_size_MHz": 0.278, "highest_NQR_line_MHz": 0.06}, "K": {"Vzz_1e21_V_per_m2": -0.95, "asymmetry": 0.0, "isotope": "39K", "quadrupole_coupling_size_MHz": 1.38, "highest_NQR_line_MHz": 0.69}, "Zn": {"Vzz_1e21_V_per_m2": -3.3, "asymmetry": 0.0, "isotope": "67Zn", "quadrupole_coupling_size_MHz": 9.73, "highest_NQR_line_MHz": 2.92}, "Br1": {"Vzz_1e21_V_per_m2": 26.9, "asymmetry": 0.0, "Vzz_axis": "along c (towards a neighbouring Zn)", "isotope": "79Br", "quadrupole_coupling_size_MHz": 201, "highest_NQR_line_MHz": 100}, "Br2": {"Vzz_1e21_V_per_m2": 18.2, "asymmetry": 0.04, "Vzz_axis": "towards a neighbouring Zn", "isotope": "79Br", "quadrupole_coupling_size_MHz": 136, "highest_NQR_line_MHz": 67.9}}}, "structure": {"cell": {"a": 7.787, "c": 10.033}, "sites": [["Cs", "1a", 0, 0, 0], ["Cs", "2d", "1/3", "2/3", 0.3796], ["K", "1b", 0, 0, 0.5], ["Zn", "2d", "1/3", "2/3", 0.8034], ["Br", "2d", "1/3", "2/3", 0.036], ["Br", "6i", 0.1708, 0.8292, 0.7019]], "relaxed_in": "r²SCAN+rVV10", "starting_structure": "a calculated one from the Alexandria database"}, "ground_state": {"method": "r²SCAN+rVV10", "program": "dft", "energy_above_hull_meV_per_atom": 44, "magnetic_order": "none"}, "notes_on_the_results": {"notes": ["By Löwdin's projections, Br1's p orbital along the axis of Vzz holds 1.72 electrons, and the two across it 1.93 each on average; Br2's p orbital along the axis of Vzz holds 1.80 electrons, and the two across it 1.89 each on average. These counts move charge from anions to cations, so they compare only between sites with like neighbours, and to about 0.03 electron. In our tests such counts followed large changes of a gradient, but not always those of about 10%."]}, "run_times": {"this_property": ["r²SCAN+rVV10 single point with electric field gradients (14 atoms, 100 k-points): 22 s on 4 vCPUs (Intel Xeon).", "r²SCAN+rVV10 single point (14 atoms, 100 k-points): 29 s on 4 vCPUs (Intel Xeon).", "Together these used 3.4 vCPU-minutes."]}}